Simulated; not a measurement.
{"formula": "La2CuSbS5", "space_group": "Ima2", "property": "surface energy and band edges", "of": {"face": "(2 1 1)", "terminations": ["half a plane of Cu, with S at 0.11 Å and Sb at 0.58 Å beneath it as cut", "S, with half a plane of Cu at 0.20 Å and S at 0.66 Å beneath it as cut"]}, "method": {"name": "r²SCAN on a slab", "program": "dft"}, "notes": ["The cut isn't flat, but goes round some atoms.", "The slab's two sides differ, so its energy and stress are their means, and any pair of numbers is in the order of the terminations.", "The slab is bare and stoichiometric. A learned potential (PET-OMat) chose its cut.", "The values leave out spin–orbit coupling.", "The remaining notes are on the crystal's structure and ground state.", "r²SCAN puts Cu's and Ag's filled d levels too high, so such a compound's gap is typically 0.6 to 1.1 eV too narrow, and can close."], "caution": "Some of these results are doubtful; see the notes after them.", "structure": {"cell": {"a": 13.302, "b": 7.603, "c": 7.71}, "sites": [["La", "4a", 0, 0, 0], ["La", "4b", 0.25, 0.1372, 0.387], ["Cu", "4a", 0, 0, 0.5357], ["Sb", "4b", 0.25, 0.6766, 0.2217], ["S", "4b", 0.25, 0.5111, 0.4994], ["S", "8c", 0.1019, 0.6574, 0.8327], ["S", "8c", 0.1044, 0.1815, 0.6717]], "relaxed_in": "r²SCAN", "starting_structure": "a calculated one from the Materials Project", "slab": {"atoms": 90, "thickness_A": 21.0, "surface_cell": {"a": 8.58, "b": 10.83, "gamma": 89.5}}}, "values": {"mean_surface_energy_J_per_m2": null, "ionisation_energy_eV": null, "electron_affinity_eV": null}, "ground_state": {"method": "r²SCAN", "program": "dft", "energy_above_hull_meV_per_atom": 2, "magnetic_order": "none"}, "notes_on_the_results": {"notes": ["As cut, the slab has an electric field inside, from a polar cut or from charge that passes between its sides, and it wasn't relaxed. Another termination of this face needn't have one. Such a field tilts a slab's levels, and makes its energy depend on its thickness. So its figures are unreliable, and none is given as a value.", "The cut breaks 10.8 La–S (2.90 to 3.33 Å), 4.3 Sb–S (2.48 to 2.93 Å) and 2.2 Cu–S (2.22 to 2.39 Å) bonds per nm², for the two new faces together."], "on_the_method": {"known_error": "None applies, since it gives no value."}}, "run_times": {"this_property": ["The learned potential PET-OMat, first guess at the structure, which DFT may not use (18 atoms): 8 s on 4 vCPUs (AMD EPYC).", "The learned potential PET-OMat, screening and relaxations of candidate slabs, 5 runs (at most 128 atoms): from 77 s (1 face) to 10 min (12 faces) on 16 vCPUs (AMD EPYC), summing to 20 min.", "r²SCAN single point, 24 runs: from 11 s (36 atoms, 9 k-points, cell with vacuum) to 11 min (108 atoms, 28 k-points, cell with vacuum) on 16 vCPUs (AMD EPYC), summing to 68 min.", "r²SCAN single point, 7 runs: from 22 s (18 atoms, 36 k-points) to 44 s (18 atoms, 42 k-points) on 4 vCPUs (AMD EPYC), summing to 3.6 min.", "r²SCAN relaxation in a fixed cell, 7 runs (cell with vacuum): from 45 s (36 atoms, 9 k-points, 6 steps) to 5.4 min (90 atoms, 6 k-points, 9 steps) on 16 vCPUs (AMD EPYC), summing to 14 min.", "r²SCAN single point with band energies, 3 runs (cell with vacuum): from 77 s (54 atoms, 9 k-points, bands at 16 k-points) to 4.2 min (90 atoms, 6 k-points, bands at 14 k-points) on 16 vCPUs (AMD EPYC), summing to 6.8 min.", "r²SCAN single point with band energies, 2 runs (18 atoms, bands at 1 k-point): 11 s (16 k-points) and 17 s (3×3×3 k-mesh) on 4 vCPUs (AMD EPYC).", "HSE06 single point with band energies (18 atoms, 3×3×3 k-mesh, bands at 4 k-points): 48 s on 16 vCPUs (AMD EPYC).", "HSE06 single point, 2 runs (36 atoms, 4 k-points, cell with vacuum): 16 to 20 min each on 16 vCPUs (AMD EPYC).", "Together these used 39 vCPU-hours.", "These runs were for 9 cuts of its faces together."]}}